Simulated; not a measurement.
{"formula": "Sr2La4Mg2RuO12", "space_group": "P4/nmm", "property": "electric field gradients and quadrupole couplings", "method": {"name": "r²SCAN", "program": "dft", "known_error": "In our tests on 74 crystals, none a known magnet or with a U, 83 quadrupole couplings lay typically 10% from the measured ones, but small ones can be far off, and in four salts with nearly degenerate d orbitals Fe's Mössbauer splittings were mostly 1.6 to 3 times too large."}, "notes": ["The gradients are for atoms at rest. Vzz is the tensor's principal value of largest size. A coupling is the size of eQVzz/h, for the isotope's tabulated quadrupole moment Q (Stone, IAEA, INDC(NDS)-0833, 2021). A site's number counts its element's sites in the structure's order.", "The gradients are those of the magnetic state, whose order, uneven filling of the orbitals or slight distortion can give a site a gradient or an asymmetry that the structure's symmetry forbids. Where it makes a site's atoms differ, the largest is given. An NQR line leaves out the hyperfine field of that order, which would split it.", "The remaining notes are on the crystal's structure and ground state.", "Without a U, r²SCAN can turn an insulating oxide or halide with moments into a metal.", "r²SCAN can give a metal moments that are too large, or that the real one lacks, and can choose the wrong order."], "caution": "Some of these results are doubtful; see the notes after them.", "structure": {"origin_choice": 2, "cell": {"a": 3.886, "c": 37.801}, "sites": [["Sr", "2c", 0.25, 0.25, 0.0348], ["Sr", "2c", 0.25, 0.25, 0.1321], ["La", "2c", 0.25, 0.25, 0.3715], ["La", "2c", 0.25, 0.25, 0.4625], ["La", "2c", 0.25, 0.25, 0.7035], ["La", "2c", 0.25, 0.25, 0.7948], ["Mg", "2c", 0.25, 0.25, 0.2505], ["Mg", "2c", 0.25, 0.25, 0.583], ["Ru", "2c", 0.25, 0.25, 0.916], ["O", "2c", 0.25, 0.25, 0.194], ["O", "2c", 0.25, 0.25, 0.3099], ["O", "2c", 0.25, 0.25, 0.5242], ["O", "2c", 0.25, 0.25, 0.6419], ["O", "2c", 0.25, 0.25, 0.861], ["O", "2c", 0.25, 0.25, 0.9703], ["O", "4f", 0.75, 0.25, 0.0835], ["O", "4f", 0.75, 0.25, 0.2509], ["O", "4f", 0.75, 0.25, 0.417]], "relaxed_in": "r²SCAN", "starting_structure": "a calculated one from the Materials Project"}, "values": {"sites": {"Sr1": {"Vzz_1e21_V_per_m2": -3.19, "asymmetry": 0.0, "isotope": "87Sr", "quadrupole_coupling_size_MHz": 23.5, "highest_NQR_line_MHz": 3.92}, "Sr2": {"Vzz_1e21_V_per_m2": -7.7, "asymmetry": 0.0, "isotope": "87Sr", "quadrupole_coupling_size_MHz": 56.8, "highest_NQR_line_MHz": 9.46}, "La1": {"Vzz_1e21_V_per_m2": -17.3, "asymmetry": 0.0, "Vzz_axis": "along c (towards a neighbouring O)", "isotope": "139La", "quadrupole_coupling_size_MHz": 86.4, "highest_NQR_line_MHz": 18.5}, "La2": {"Vzz_1e21_V_per_m2": -17.3, "asymmetry": 0.0, "Vzz_axis": "along c (towards a neighbouring O)", "isotope": "139La", "quadrupole_coupling_size_MHz": 85.9, "highest_NQR_line_MHz": 18.4}, "La3": {"Vzz_1e21_V_per_m2": -17.1, "asymmetry": 0.0, "Vzz_axis": "along c (towards a neighbouring O)", "isotope": "139La", "quadrupole_coupling_size_MHz": 85.1, "highest_NQR_line_MHz": 18.2}, "La4": {"Vzz_1e21_V_per_m2": -6.14, "asymmetry": 0.0, "Vzz_axis": "along c (towards a neighbouring O)", "isotope": "139La", "quadrupole_coupling_size_MHz": 30.6, "highest_NQR_line_MHz": 6.55}, "Mg1": {"Vzz_1e21_V_per_m2": 3.16, "asymmetry": 0.0, "isotope": "25Mg", "quadrupole_coupling_size_MHz": 15.2, "highest_NQR_line_MHz": 4.56}, "Mg2": {"Vzz_1e21_V_per_m2": 3.62, "asymmetry": 0.0, "isotope": "25Mg", "quadrupole_coupling_size_MHz": 17.4, "highest_NQR_line_MHz": 5.22}, "Ru": {"Vzz_1e21_V_per_m2": null}, "O1": {"Vzz_1e21_V_per_m2": -4.07, "asymmetry": 0.0, "isotope": "17O", "quadrupole_coupling_size_MHz": 2.52, "highest_NQR_line_MHz": 0.756}, "O2": {"Vzz_1e21_V_per_m2": -3.08, "asymmetry": 0.0, "isotope": "17O", "quadrupole_coupling_size_MHz": 1.91, "highest_NQR_line_MHz": 0.572}, "O3": {"Vzz_1e21_V_per_m2": -3.03, "asymmetry": 0.0, "isotope": "17O", "quadrupole_coupling_size_MHz": 1.88, "highest_NQR_line_MHz": 0.563}, "O4": {"Vzz_1e21_V_per_m2": -3.02, "asymmetry": 0.0, "isotope": "17O", "quadrupole_coupling_size_MHz": 1.87, "highest_NQR_line_MHz": 0.561}, "O5": {"Vzz_1e21_V_per_m2": 6.89, "asymmetry": 0.0, "isotope": "17O", "quadrupole_coupling_size_MHz": 4.27, "highest_NQR_line_MHz": 1.28}, "O6": {"Vzz_1e21_V_per_m2": 6.9, "asymmetry": 0.0, "isotope": "17O", "quadrupole_coupling_size_MHz": 4.27, "highest_NQR_line_MHz": 1.28}, "O7": {"Vzz_1e21_V_per_m2": 9.45, "asymmetry": 0.03, "isotope": "17O", "quadrupole_coupling_size_MHz": 5.85, "highest_NQR_line_MHz": 1.75}, "O8": {"Vzz_1e21_V_per_m2": -3.54, "asymmetry": 0.17, "isotope": "17O", "quadrupole_coupling_size_MHz": 2.19, "highest_NQR_line_MHz": 0.653}, "O9": {"Vzz_1e21_V_per_m2": -3.04, "asymmetry": 0.4, "isotope": "17O", "quadrupole_coupling_size_MHz": 1.88, "highest_NQR_line_MHz": 0.548}}}, "ground_state": {"method": "r²SCAN", "program": "dft", "energy_above_hull_meV_per_atom": 42, "magnetic_order": "ferromagnetic", "kind_of_order_is_decided_in_this_method": false}, "notes_on_the_results": {"notes": ["In 10²¹ V/m², Vzz comes out as −2.55 (asymmetry 0.00) at Ru. That isn't given as a value, since it changes much with the k-points.", "At Sr1, Sr2, Mg1, Mg2, O1, O2, O3, O4, O5, O6, O7, O8 and O9, a coarser mesh of k-points may change the gradient by up to a quarter, or by 0.04 × 10²¹ V/m² where it is small.", "The remaining notes are on the crystal's structure and ground state.", "The crystal's relaxation began in space group C2/m with 42 atoms in the primitive cell, and ended within 0.03 Å of the higher symmetry of space group P4/nmm.", "The magnetic order is undecided, since the lowest states are too close to rank with confidence.", "The ground state leaves out spin–orbit coupling, which is strong on Ru, and can change or remove the moments, and with them the order and any gap."]}, "run_times": {"this_property": ["r²SCAN single point with electric field gradients, 2 runs (42 atoms, spin-polarised): 69 s (128 k-points) and 7.0 min (196 k-points) on 16 vCPUs."]}}